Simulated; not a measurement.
{"material": "amorphous B₀.₈Ti₀.₂O₁.₆ on GaN", "family": "amorphous insulators on GaN and silicon carbide", "design": {"channel": "GaN", "host": "B", "guest": "Ti", "share": 0.2, "nitrogen": 0}, "what": "one cell of amorphous B₀.₈Ti₀.₂O₁.₆", "formula": "Ti10B40O80", "method": "Quenched from the melt with the learned potential PET-MAD, which also gave the vibrations, and relaxed with its cell in r²SCAN (our DFT code). The gap with vibrations is from one snapshot, so its difference from the gap at rest is noisy. A gap is at Γ. It passes over one filled level for every 20 anions, and up to as many empty ones that are spread over fewer than ten atoms. The optical permittivity is from r²SCAN in VASP.", "check_against_measurements": {"summary": "Barriers for holes were compared with 18 photoemission values from three groups, mostly of simple oxides on GaN. A change of insulator within one group's values was 0.63 eV off, against 1.03 eV for predicting no change, but among the metal oxides alone it was hardly better than predicting no change. Barriers for electrons failed the same check (1.6 eV off, no better than no change), and oxynitrides, the interface's own dipole and the other properties are unchecked.", "properties": {"barrier for holes": {"bar": "missed, with an error in a change of 0.63 eV, where 0.5 was allowed and predicting no change gives 1.03", "least_change_taken_as_resolved": "0.65 eV"}}, "failed": {"barrier for electrons": "an error in a change of 1.63 eV, against a bar of 0.50 and 1.60 for predicting no change"}}, "known_limit": "Against 12 measured cases on GaN and SiC, ten of this method's conduction edges were within about 0.8 eV, as often high as low. MgO's was about 3 eV too low, and that of an oxide of Al and Ti 1.5 eV too high. So a change in the barrier for electrons between insulators was no better than predicting none.", "caveats": ["By our own rule, a cell is partly crystallised if its cations' strongest Bragg peak is over half a perfect crystal's. Glassy ones have 0.15 to 0.4 of it, and some lie between.", "The hybrid's gaps of these glasses can miss those of real films by about 2 eV either way. Silica's is 9.9 eV against a measured 8.9 (Afanas'ev and Stesmans, 2000), and MgO's barriers on GaN are 2.3 eV for holes and 0.1 for electrons, against a measured 1.2 and 2.8 (Supardan and colleagues, 2019)."], "quench_ps": 14.1, "partly_crystallised": false, "density_g_cm3": 2.062, "optical_permittivity_zz": 2.513, "gap_ev": {"r2scan": 3.906, "hse06": 5.222, "dielectric_dependent_pbe0": 7.587, "dielectric_dependent_pbe0_with_vibrations": 7.24}, "cations": {"B": {"anions_around": 2.975, "median_bond_angstrom": 1.366}, "Ti": {"anions_around": 5.1, "median_bond_angstrom": 1.863}}, "largest_force_left_ev_angstrom": 0.08, "structure_from_learned_potential": {"lattice_angstrom": [[12.207, 0.0, 0.0], [0.0, 12.207, 0.0], [0.0, 0.0, 12.207]], "sites_fractional": [["B", 0.9158, 0.9534, 0.8627], ["Ti", 0.238, 0.4846, 0.8895], ["B", 0.2423, 0.1515, 0.2697], ["O", 0.5897, 0.1999, 0.0378], ["O", 0.6964, 0.9227, 0.4066], ["Ti", 0.5059, 0.467, 0.2174], ["B", 0.6383, 0.2549, 0.5179], ["O", 0.3098, 0.466, 0.4658], ["B", 0.3536, 0.2898, 0.1645], ["O", 0.2736, 0.2551, 0.2344], ["O", 0.1729, 0.1755, 0.8898], ["B", 0.6822, 0.5917, 0.0688], ["O", 0.7592, 0.0006, 0.2367], ["O", 0.8542, 0.0385, 0.3967], ["B", 0.4152, 0.8355, 0.0381], ["O", 0.1755, 0.3719, 0.5701], ["B", 0.7817, 0.1052, 0.2061], ["O", 0.4593, 0.5475, 0.9437], ["O", 0.7075, 0.5745, 0.4699], ["O", 0.0544, 0.1967, 0.0411], ["O", 0.8893, 0.3347, 0.2134], ["O", 0.705, 0.3422, 0.5154], ["Ti", 0.5283, 0.6675, 0.8957], ["B", 0.7703, 0.5511, 0.3778], ["B", 0.0933, 0.7453, 0.2174], ["O", 0.1766, 0.0754, 0.5502], ["O", 0.1353, 0.0622, 0.7397], ["B", 0.8423, 0.1329, 0.8862], ["O", 0.2925, 0.5149, 0.7175], ["Ti", 0.7279, 0.3323, 0.2268], ["O", 0.3831, 0.4006, 0.1656], ["O", 0.5168, 0.853, 0.6641], ["B", 0.2333, 0.7214, 0.8131], ["O", 0.4554, 0.1669, 0.6289], ["O", 0.1859, 0.6799, 0.2287], ["O", 0.1034, 0.8471, 0.1744], ["B", 0.5471, 0.5568, 0.6869], ["O", 0.7926, 0.6893, 0.6908], ["O", 0.9798, 0.5119, 0.2437], ["O", 0.9301, 0.0628, 0.8845], ["O", 0.9871, 0.9061, 0.445], ["O", 0.7353, 0.4556, 0.3292], ["B", 0.2756, 0.3734, 0.5206], ["B", 0.4551, 0.4333, 0.9466], ["O", 0.54, 0.4938, 0.5976], ["O", 0.4912, 0.0442, 0.0816], ["Ti", 0.9198, 0.2476, 0.0603], ["B", 0.061, 0.8061, 0.8292], ["B", 0.1364, 0.6851, 0.5124], ["O", 0.8512, 0.6192, 0.3446], ["B", 0.3722, 0.5189, 0.3926], ["B", 0.7544, 0.1019, 0.5841], ["B", 0.143, 0.1013, 0.4466], ["O", 0.3892, 0.9963, 0.6876], ["O", 0.4618, 0.9557, 0.5095], ["O", 0.4047, 0.2172, 0.0977], ["O", 0.3301, 0.5938, 0.3219], ["O", 0.0028, 0.888, 0.8749], ["O", 0.6436, 0.5742, 0.7442], ["O", 0.7158, 0.3389, 0.0753], ["B", 0.236, 0.6572, 0.3255], ["O", 0.3052, 0.1604, 0.7514], ["O", 0.1562, 0.4851, 0.0195], ["B", 0.1191, 0.1303, 0.976], ["B", 0.4975, 0.9618, 0.1587], ["O", 0.1361, 0.0244, 0.007], ["O", 0.7318, 0.1908, 0.2631], ["O", 0.218, 0.1463, 0.3785], ["B", 0.2056, 0.1308, 0.7925], ["B", 0.1251, 0.0238, 0.636], ["O", 0.984, 0.5868, 0.0142], ["B", 0.9586, 0.0126, 0.4212], ["B", 0.7303, 0.99, 0.8219], ["O", 0.5172, 0.7634, 0.378], ["O", 0.989, 0.4077, 0.0791], ["O", 0.8449, 0.574, 0.8825], ["O", 0.0587, 0.7579, 0.545], ["O", 0.0651, 0.931, 0.6234], ["Ti", 0.6149, 0.4593, 0.4725], ["O", 0.4608, 0.614, 0.7317], ["Ti", 0.9119, 0.6149, 0.7522], ["O", 0.8597, 0.2367, 0.9246], ["B", 0.5946, 0.8615, 0.74], ["B", 0.4386, 0.243, 0.5512], ["O", 0.6114, 0.5494, 0.1453], ["Ti", 0.1988, 0.9478, 0.1143], ["Ti", 0.5429, 0.895, 0.3903], ["O", 0.6322, 0.9587, 0.7779], ["O", 0.0361, 0.093, 0.4138], ["B", 0.617, 0.3074, 0.0268], ["O", 0.1719, 0.8137, 0.8282], ["O", 0.299, 0.7129, 0.7212], ["B", 0.9509, 0.4229, 0.1855], ["B", 0.8722, 0.5798, 0.9893], ["O", 0.9919, 0.7078, 0.2505], ["B", 0.4553, 0.9379, 0.6158], ["O", 0.1962, 0.7044, 0.4187], ["B", 0.7671, 0.9813, 0.3493], ["O", 0.2379, 0.0598, 0.206], ["O", 0.6436, 0.6568, 0.9863], ["O", 0.1328, 0.4269, 0.8087], ["O", 0.3587, 0.3889, 0.9181], ["B", 0.9408, 0.6131, 0.2775], ["O", 0.632, 0.7602, 0.7844], ["O", 0.1522, 0.595, 0.5723], ["B", 0.494, 0.1545, 0.0748], ["O", 0.3389, 0.2828, 0.5281], ["O", 0.8131, 0.9153, 0.8362], ["O", 0.6704, 0.1487, 0.537], ["O", 0.827, 0.058, 0.6375], ["O", 0.5047, 0.9794, 0.2657], ["B", 0.6953, 0.6768, 0.7361], ["O", 0.2317, 0.6374, 0.8855], ["O", 0.4946, 0.8574, 0.1128], ["O", 0.5526, 0.3838, 0.9769], ["B", 0.3792, 0.1069, 0.6877], ["O", 0.5302, 0.2808, 0.4938], ["O", 0.7955, 0.575, 0.0737], ["B", 0.0499, 0.4983, 0.0332], ["O", 0.575, 0.3455, 0.2441], ["O", 0.7406, 0.0969, 0.8555], ["O", 0.0122, 0.7136, 0.788], ["O", 0.4426, 0.7736, 0.9464], ["B", 0.0385, 0.8667, 0.5349], ["O", 0.8516, 0.1302, 0.1226], ["O", 0.4846, 0.4946, 0.3742], ["Ti", 0.1318, 0.4795, 0.6637], ["B", 0.3455, 0.6108, 0.7169], ["O", 0.311, 0.8726, 0.0523], ["O", 0.9794, 0.5099, 0.6775]]}, "structure_after_r2scan": {"lattice_angstrom": [[11.583, 0.027, 0.503], [0.027, 11.627, 0.229], [0.503, 0.229, 13.128]], "sites_fractional": [["B", 0.9346, 0.9608, 0.8563], ["Ti", 0.2593, 0.4863, 0.9224], ["B", 0.2143, 0.1992, 0.2755], ["O", 0.5913, 0.2107, 0.0659], ["O", 0.68, 0.8426, 0.3397], ["Ti", 0.5188, 0.5234, 0.2336], ["B", 0.6288, 0.2265, 0.4727], ["O", 0.2628, 0.4181, 0.4726], ["B", 0.3492, 0.3502, 0.1898], ["O", 0.2618, 0.3076, 0.2576], ["O", 0.1715, 0.1496, 0.8548], ["B", 0.6897, 0.6237, 0.0527], ["O", 0.7715, 0.9818, 0.2228], ["O", 0.8266, 0.9634, 0.3913], ["B", 0.4337, 0.8946, 0.0421], ["O", 0.1916, 0.3559, 0.6381], ["B", 0.7904, 0.0976, 0.2074], ["O", 0.5232, 0.5647, 0.906], ["O", 0.6772, 0.5811, 0.4675], ["O", 0.0375, 0.2375, 0.9799], ["O", 0.8661, 0.3809, 0.2646], ["O", 0.6888, 0.3165, 0.4255], ["Ti", 0.5484, 0.7153, 0.9008], ["B", 0.7339, 0.5783, 0.3717], ["B", 0.0943, 0.7854, 0.2454], ["O", 0.1139, 0.094, 0.531], ["O", 0.0867, 0.0884, 0.71], ["B", 0.8223, 0.1329, 0.886], ["O", 0.3125, 0.5374, 0.7675], ["Ti", 0.7136, 0.3306, 0.2547], ["O", 0.3839, 0.4636, 0.1924], ["O", 0.5697, 0.8469, 0.6143], ["B", 0.2884, 0.7313, 0.8711], ["O", 0.4411, 0.085, 0.588], ["O", 0.1886, 0.7278, 0.2778], ["O", 0.1067, 0.885, 0.1889], ["B", 0.5619, 0.5393, 0.651], ["O", 0.8154, 0.697, 0.6806], ["O", 0.9757, 0.5545, 0.2203], ["O", 0.9158, 0.0635, 0.903], ["O", 0.9585, 0.8608, 0.4839], ["O", 0.6753, 0.5054, 0.312], ["B", 0.2586, 0.3378, 0.5508], ["B", 0.5053, 0.4521, 0.9467], ["O", 0.5519, 0.4455, 0.5928], ["O", 0.4708, 0.1023, 0.1866], ["Ti", 0.8959, 0.2593, 0.0452], ["B", 0.1033, 0.8165, 0.8455], ["B", 0.1351, 0.6726, 0.5563], ["O", 0.8338, 0.633, 0.3447], ["B", 0.3303, 0.4923, 0.4143], ["B", 0.7751, 0.0993, 0.5472], ["B", 0.0978, 0.099, 0.4291], ["O", 0.3716, 0.9022, 0.6307], ["O", 0.4555, 0.8161, 0.4781], ["O", 0.4055, 0.2803, 0.1204], ["O", 0.285, 0.5823, 0.3632], ["O", 0.0347, 0.9076, 0.8731], ["O", 0.6641, 0.5593, 0.6929], ["O", 0.7407, 0.3372, 0.1004], ["B", 0.2094, 0.6709, 0.3673], ["O", 0.2887, 0.0622, 0.7219], ["O", 0.1622, 0.4617, 0.0429], ["B", 0.109, 0.1487, 0.9475], ["B", 0.4902, 0.9875, 0.1846], ["O", 0.1254, 0.0607, 0.017], ["O", 0.7268, 0.1731, 0.2658], ["O", 0.1642, 0.1783, 0.3726], ["B", 0.1827, 0.0999, 0.7627], ["B", 0.0803, 0.0353, 0.6193], ["O", 0.9968, 0.5573, 0.982], ["B", 0.9351, 0.9547, 0.4232], ["B", 0.7556, 0.9889, 0.7833], ["O", 0.5076, 0.6728, 0.29], ["O", 0.9717, 0.4043, 0.1063], ["O", 0.8569, 0.6151, 0.8706], ["O", 0.0346, 0.7255, 0.6018], ["O", 0.0559, 0.92, 0.6273], ["Ti", 0.5881, 0.4487, 0.4558], ["O", 0.4726, 0.6155, 0.664], ["Ti", 0.946, 0.6483, 0.7483], ["O", 0.8104, 0.2329, 0.9351], ["B", 0.6231, 0.8541, 0.6999], ["B", 0.4219, 0.1885, 0.5424], ["O", 0.6069, 0.5759, 0.1195], ["Ti", 0.1927, 0.9985, 0.1225], ["Ti", 0.5273, 0.8059, 0.347], ["O", 0.6672, 0.9529, 0.729], ["O", 0.0156, 0.0359, 0.3876], ["B", 0.6426, 0.3165, 0.0464], ["O", 0.218, 0.8246, 0.8617], ["O", 0.3867, 0.7218, 0.7988], ["B", 0.9342, 0.4477, 0.2024], ["B", 0.884, 0.5876, 0.9665], ["O", 0.9838, 0.7458, 0.2709], ["B", 0.4643, 0.8549, 0.5722], ["O", 0.1567, 0.7102, 0.456], ["B", 0.7591, 0.9273, 0.3177], ["O", 0.2157, 0.1165, 0.2049], ["O", 0.66, 0.7124, 0.9863], ["O", 0.1563, 0.423, 0.8459], ["O", 0.3984, 0.4092, 0.942], ["B", 0.9305, 0.642, 0.2788], ["O", 0.6339, 0.7502, 0.7618], ["O", 0.1982, 0.6008, 0.6094], ["B", 0.4883, 0.1978, 0.1238], ["O", 0.317, 0.236, 0.5471], ["O", 0.8496, 0.9196, 0.7991], ["O", 0.678, 0.1279, 0.5103], ["O", 0.8627, 0.0716, 0.5881], ["O", 0.4703, 0.9246, 0.2733], ["B", 0.709, 0.6638, 0.7096], ["O", 0.2665, 0.6445, 0.9399], ["O", 0.5223, 0.9322, 0.0944], ["O", 0.6015, 0.4, 0.983], ["B", 0.3621, 0.0169, 0.6486], ["O", 0.5128, 0.2459, 0.4867], ["O", 0.8032, 0.5875, 0.0499], ["B", 0.0488, 0.4785, 0.042], ["O", 0.5649, 0.3614, 0.2431], ["O", 0.7427, 0.0959, 0.8224], ["O", 0.0627, 0.7215, 0.8046], ["O", 0.4545, 0.8224, 0.9619], ["B", 0.0152, 0.8394, 0.5677], ["O", 0.8717, 0.1375, 0.1314], ["O", 0.45, 0.4785, 0.3985], ["Ti", 0.1635, 0.4811, 0.7135], ["B", 0.3881, 0.6232, 0.7418], ["O", 0.3243, 0.9307, 0.0707], ["O", 0.0063, 0.5151, 0.7131]]}, "run_times": ["r²SCAN and HSE06 on the channel's crystal in our DFT code (4 atoms): 11 s on 16 vCPUs (Intel Xeon).", "melt, quench and vibrations of the glass with PET-MAD, 6 runs (130 atoms): 1,421 to 1,975 s each on 4 vCPUs (Intel Xeon).", "r²SCAN relaxation of the glass in our DFT code, 6 runs (130 atoms): 247 to 1,695 s each on 16 vCPUs (AMD EPYC, Intel Xeon).", "levels of the glass in our DFT code, once with HSE06 and twice with dielectric-dependent PBE0, 6 runs (130 atoms): 277 to 676 s each on 16 vCPUs (AMD EPYC).", "melt and quench of the insulator on the channel with PET-MAD, 10 runs (307 atoms): 823 to 2,162 s each on 16 vCPUs (AMD EPYC, Intel Xeon).", "r²SCAN relaxation of the stack in our DFT code, 10 runs (397 atoms): 432 to 955 s each on 16 vCPUs (AMD EPYC, Intel Xeon)."]}